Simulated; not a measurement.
{"formula": "HgCdSeS", "space_group": "R3m", "property": "Seebeck coefficient against doping and temperature", "of": {"carriers": "electrons"}, "method": {"name": "Boltzmann equation at a constant relaxation time, on r²SCAN's bands with spin–orbit coupling and without rVV10", "program": "The DFT code and BoltzTraP2 26.3.1", "known_error": "In our tests on six undoped semimetals at 300 K, it had the wrong sign in four, and missed the measured coefficients by 9 to 177 μV/K. In later tests with the DFT code on ScAs and WSi₂, whose bands overlap by over 1 eV, it had the right signs, and missed their small coefficients by up to 7 μV/K. In our tests on 18 doped crystals with gaps under 1 eV in r²SCAN, it missed 76 measured coefficients by 24 μV/K in the median, and nine in ten by under 100."}, "notes": ["BoltzTraP2 interpolated the bands from 138 k-points that symmetry leaves distinct, and misses further points near the edges by about 3 meV.", "The undoped values hang on the gap, and the coefficient above all on the assumption that electrons and holes have the same relaxation time.", "Each mass is that of one parabolic band with as many electrons and the same conductivity or Seebeck coefficient. Those are of the electrons alone, and count the undoped crystal's own among them.", "The values without an axis are for grains of all orientations side by side.", "While one sign of carrier conducts, the coefficient depends on how the relaxation time changes with energy, and not on its length. The second set of values has scattering in proportion to the density of states, which in doped crystals missed measurements by more, nearly always falling short, and sometimes had the wrong sign.", "Doping only moves the Fermi level in the static crystal's bands, which is crude at 10²¹ per cm³. Phonon drag and polarons are left out, and whether the crystal can be so doped or so heated isn't calculated.", "The remaining notes are on the crystal's structure and ground state.", "The ground state's two gaps alone don't show whether spin–orbit coupling has inverted the bands."], "caution": "Some of these results are doubtful; see the notes after them.", "structure": {"cell": {"a": 4.239, "c": 20.782}, "sites": [["Hg", "3a", 0, 0, 0], ["Cd", "3a", 0, 0, 0.4917], ["Se", "3a", 0, 0, 0.6192], ["S", "3a", 0, 0, 0.1227]], "relaxed_in": "r²SCAN+rVV10", "starting_structure": "a calculated one from the Alexandria database"}, "values": {"net_doping_per_cm3": [1e+18, 1e+19, 1e+20, 1e+21], "seebeck_coefficient_microvolt_per_K": {"300 K": [-117, -44, null, null], "600 K": [-133, -88, null, null], "900 K": [-104, -113, null, null]}, "seebeck_coefficient_with_scattering_by_density_of_states_microvolt_per_K": {"300 K": [-54, -5, null, null], "600 K": [-83, -17, null, null], "900 K": [-68, -36, null, null]}, "seebeck_coefficient_by_axis_microvolt_per_K": {"a": {"300 K": [-115, -43, null, null], "600 K": [-123, -85, null, null], "900 K": [-89, -108, null, null]}, "c": {"300 K": [-125, -48, null, null], "600 K": [-164, -95, null, null], "900 K": [-150, -129, null, null]}}, "conductivity_over_relaxation_time_1e18_per_ohm_m_s": {"300 K": [0.5, 2.9, null, null], "600 K": [0.75, 2.7, null, null], "900 K": [1.6, 2.8, null, null]}, "conductivity_over_relaxation_time_by_axis_1e18_per_ohm_m_s": {"a": {"300 K": [0.57, 3.1, null, null], "600 K": [0.85, 3.0, null, null], "900 K": [1.8, 3.0, null, null]}, "c": {"300 K": [0.34, 2.3, null, null], "600 K": [0.53, 2.2, null, null], "900 K": [1.2, 2.2, null, null]}}, "undoped_seebeck_coefficient_microvolt_per_K": {"300 K": -194, "600 K": -121, "900 K": -98}, "undoped_seebeck_coefficient_with_scattering_by_density_of_states_microvolt_per_K": {"300 K": -205, "600 K": -101, "900 K": -73}, "undoped_seebeck_coefficient_by_axis_microvolt_per_K": {"a": {"300 K": -180, "600 K": -106, "900 K": -81}, "c": {"300 K": -251, "600 K": -172, "900 K": -151}}, "undoped_conductivity_over_relaxation_time_1e18_per_ohm_m_s": {"300 K": 0.066, "600 K": 0.6, "900 K": 1.5}, "undoped_conductivity_over_relaxation_time_by_axis_1e18_per_ohm_m_s": {"a": {"300 K": 0.079, "600 K": 0.69, "900 K": 1.7}, "c": {"300 K": 0.041, "600 K": 0.41, "900 K": 1.1}}, "undoped_carriers_of_each_sign_per_cm3": {"300 K": 1e+17, "600 K": 1.4e+18, "900 K": 4.9e+18}, "fermi_level_above_the_conduction_band_bottom_eV": {"300 K": [0.07, 0.26, null, null], "600 K": [0.08, 0.24, null, null], "900 K": [0.13, 0.23, null, null]}, "conductivity_mass_in_electron_masses": {"300 K": [0.057, 0.099, null, null], "600 K": [0.075, 0.1, null, null], "900 K": [0.1, 0.12, null, null]}, "seebeck_mass_in_electron_masses": {"300 K": [0.044, 0.069, null, null], "600 K": [0.054, 0.072, null, null], "900 K": [0.07, 0.079, null, null]}, "highest_power_factor_over_relaxation_time_1e10_W_per_m_K2_s": {"300 K": 0.68, "600 K": 2.1, "900 K": 4.3}, "doping_at_that_power_factor_per_cm3": {"300 K": 8e+17, "600 K": 1e+19, "900 K": 4e+19}, "seebeck_coefficient_at_that_power_factor_microvolt_per_K": {"300 K": -127, "600 K": -84, "900 K": -76}, "with_a_coefficient_of_at_least_100_microvolt_per_K": {"highest_power_factor_over_relaxation_time_1e10_W_per_m_K2_s": {"600 K": 2.1, "900 K": 4.1}, "doping_at_that_power_factor_per_cm3": {"600 K": 7e+18, "900 K": 2e+19}, "seebeck_coefficient_at_that_power_factor_microvolt_per_K": {"600 K": -100, "900 K": -100}}, "gap_of_these_bands_eV": 0.13}, "ground_state": {"method": "r²SCAN+rVV10", "program": "dft", "energy_above_hull_meV_per_atom": 37, "magnetic_order": "none"}, "notes_on_the_results": {"notes": ["The undoped crystal's own electrons and holes change the coefficient by 10 μV/K or more up to 10¹⁸ per cm³ at 600 K and up to 10¹⁹ at 900 K, and the second set's often at heavier doping and lower temperature too. Those values hang on the gap, and on giving electrons and holes the same relaxation time. r²SCAN usually makes a gap too narrow. HSE06 gives these bands a gap of 0.58 eV.", "The bands have a gap of 0.13 eV, against a gap of 0.21 eV without spin–orbit coupling. A narrow gap or an overlap can change much with the method, and these results with it.", "Within 0.3 eV of their bottom, the conduction bands have minima at Γ (one valley).", "A null Seebeck coefficient at one doping is where the Fermi level would lie over 0.5 eV beyond the gap, which wasn't calculated.", "The highest power factor is sought among the dopings of 10¹⁷ to 10²¹ per cm³ that give the coefficient the carriers' own sign, and leave the Fermi level within 0.5 eV of the gap. At 600 and 900 K its coefficient is under 100 μV/K in size, so the carriers' own conduction of heat would leave a poor thermoelectric.", "The remaining notes are on the crystal's structure and ground state.", "In r²SCAN+rVV10, a gap as narrow as this crystal's is often half the real one, or less."]}, "run_times": {"this_property": ["r²SCAN single point, 2 runs (4 atoms): 6 s (108 k-points) and 12 s (392 k-points) on 4 vCPUs (AMD EPYC).", "r²SCAN single point with band energies, 4 runs (4 atoms, 242 k-points): from 7 s (bands at 12 k-points) to 20 s (bands at 150 k-points) on 4 vCPUs (AMD EPYC), summing to 45 s.", "r²SCAN+SOC single point with band energies, 4 runs (4 atoms, 196 k-points): from 16 s (bands at 12 k-points) to 25 s (bands at 46 k-points) on 4 vCPUs (AMD EPYC), summing to 90 s.", "BoltzTraP2, band interpolation and Boltzmann transport (4 atoms, 8 bands, 138 irreducible k-points): 11 s on 4 vCPUs (Intel Xeon).", "BoltzTraP2, band interpolation and search for valleys (4 atoms, 8 bands, 138 irreducible k-points): 17 s on 4 vCPUs (Intel Xeon).", "Together these used 12 vCPU-minutes."]}}